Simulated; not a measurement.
{"formula": "Sr4Ti3MoO12", "space_group": "C2/m", "property": "band gap", "method": {"name": "HSE06, without phonons or spin–orbit coupling", "program": "dft", "known_error": "In our one test on a magnet of a 4d or 5d metal HSE06's gap was about 2 eV wider than the measured one, and in 44 magnetic insulators of 3d metals it missed by 0.7 eV on average."}, "notes": ["An atomic sphere holds only a third to three quarters of a 4d or 5d ion's spin.", "The remaining notes are on the crystal's structure and ground state.", "The gap in r²SCAN+U may be too narrow, but a U on Mo or W can also open a gap in a crystal that is really a metal.", "r²SCAN+U can choose the wrong magnetic order, or give one to a crystal that really has none.", "With a U, an order of the d orbitals can distort a crystal far more than it really does."], "caution": "Some of these results are doubtful; see the notes after them.", "structure": {"cell": {"a": 7.919, "b": 11.104, "c": 6.819, "beta": 125.48}, "sites": [["Sr", "2a", 0, 0, 0], ["Sr", "2b", 0, 0.5, 0], ["Sr", "4f", 0.25, 0.25, 0.5], ["Ti", "2c", 0, 0, 0.5], ["Ti", "4e", 0.25, 0.25, 0], ["Mo", "2d", 0, 0.5, 0.5], ["O", "4g", 0, 0.2405, 0], ["O", "4i", 0.2317, 0, 0.4801], ["O", "8j", 0.1159, 0.3739, 0.7519], ["O", "8j", 0.1356, 0.1261, 0.7519]], "relaxed_in": "r²SCAN+U (U = 1.4 eV on Ti and 2.7 eV on Mo)", "starting_structure": "a calculated one from the Alexandria database"}, "values": {"band_gap_eV": 0.91, "gap_type": null, "least_direct_gap_eV": null, "sizes_of_the_largest_moments_within_atomic_spheres_μB": {"Mo": 0.96}}, "ground_state": {"method": "r²SCAN+U", "program": "dft", "energy_above_hull_meV_per_atom": 7, "band_gap_eV": 0.85, "magnetic_order": "antiferromagnetic"}, "notes_on_the_results": {"notes": ["Whether the gap is direct is left open, since the calculated cell, of 40 atoms, is nearly 8 copies of a smaller one, whose bands it folds together.", "HSE06 can hold up moments and open a false gap in a compound of a 4d or 5d metal that is really a metal, as many ruthenates and molybdates are.", "The remaining notes are on the crystal's structure and ground state.", "The crystal's relaxation began in space group Im-3m with 20 atoms in the primitive cell, and didn't keep that symmetry."]}, "run_times": {"this_property": ["HSE06 single point with band energies, 2 runs (40 atoms, 18 k-points, bands at 9 k-points, spin-polarised): 80 s to 2.4 min each on 32 vCPUs (AMD EPYC).", "PBEsol+U single point, 2 runs (40 atoms, 8 k-points, spin-polarised): 31 to 34 s each on 4 vCPUs (AMD EPYC).", "PBEsol+U search for the lowest filling of the orbitals (40 atoms, 8 k-points, spin-polarised, light settings): 6.0 min on 4 vCPUs (AMD EPYC).", "Together these used 2.5 vCPU-hours."]}}